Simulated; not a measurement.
{"series": "Al_ad in monolayer WS₂", "what_changes": "the biaxial strain", "about": "These values are gathered from the members' own records, and the series may have further members that aren't given here. A pair of members is compared in the methods that have both. The methods disagree on it if two put it in opposite orders, each by more than any stated margin, and it's otherwise too close to tell if one is within that margin. Signs are counted likewise. A percentage is null where the mean size is within the margin. Agreement between methods doesn't show that they're right.", "quantities": [{"quantity": "the neutral defect's formation energy, with every element from its own phase, in eV", "methods_and_checks": ["Plane-wave DFT, of single defects or pairs in free-standing monolayers, in cells of 72 to 252 sites at Γ, with no spin–orbit coupling. Each charge's lowest shape and spin was searched for, and charged cells are corrected to a lone defect. HSE06, r²SCAN+rVV10 and rev-vdW-DF2 are relaxed on their own lattices. The screened hybrid, whose exact exchange follows the sheet's screening, is a single point on HSE06's structure. X_Y is X on a site of Y, v a vacancy, ad an adatom and i an interstitial. The levels missed their lab check, by about 15% of the gap against 12 that were measured on substrates, and ordered those no better than chance. HSE06's type of doping was right in 24 of 26 cases. No formation energy was checked against a measurement."], "members": [{"member": "-2%", "HSE06": 2.63, "r²SCAN+rVV10": 2.59, "rev-vdW-DF2": 2.1}, {"member": "0%", "note": "A carrier spreads over the cell, so this value depends on the cell's size. In r²SCAN+rVV10 it moves by +0.19 eV from Γ to the zone's boundary.", "HSE06": 2.58, "r²SCAN+rVV10": 2.56, "rev-vdW-DF2": 2.13}, {"member": "+2%", "note": "A carrier spreads over the cell, so this value depends on the cell's size. In r²SCAN+rVV10 it moves by +0.33 eV from Γ to the zone's boundary.", "HSE06": 2.19, "r²SCAN+rVV10": 2.21, "rev-vdW-DF2": 1.84}, {"member": "+4%", "note": "A carrier spreads over the cell, so this value depends on the cell's size. In r²SCAN+rVV10 it moves by +0.34 eV from Γ to the zone's boundary.", "HSE06": 1.84, "r²SCAN+rVV10": 1.89, "rev-vdW-DF2": 1.53}], "agreement": {"margin": 0.1, "all methods": {"on_each_member's_sign": {"agree": 4, "disagree": 0}, "on_each_pair's_order": {"agree": 5, "disagree": 0, "too_close_to_tell": 1}}, "r²SCAN+rVV10 against HSE06": {"on_each_member's_sign": {"agree": 4, "disagree": 0}, "on_each_pair's_order": {"agree": 5, "disagree": 0, "too_close_to_tell": 1}, "mean_difference": 0.0025, "mean_absolute_difference_as_percent_of_the_mean_size": 1.4, "mean_absolute_difference_in_changes_between_members_as_percent_of_their_mean_size": 11.2}, "rev-vdW-DF2 against HSE06": {"on_each_member's_sign": {"agree": 4, "disagree": 0}, "on_each_pair's_order": {"agree": 5, "disagree": 0, "too_close_to_tell": 1}, "mean_difference": -0.41, "mean_absolute_difference_as_percent_of_the_mean_size": 17.7, "mean_absolute_difference_in_changes_between_members_as_percent_of_their_mean_size": 27.5}}}, {"quantity": "the (+1/0) level, in eV above the middle of each method's own gap", "methods_and_checks": ["Plane-wave DFT, of single defects or pairs in free-standing monolayers, in cells of 72 to 252 sites at Γ, with no spin–orbit coupling. Each charge's lowest shape and spin was searched for, and charged cells are corrected to a lone defect. HSE06, r²SCAN+rVV10 and rev-vdW-DF2 are relaxed on their own lattices. The screened hybrid, whose exact exchange follows the sheet's screening, is a single point on HSE06's structure. X_Y is X on a site of Y, v a vacancy, ad an adatom and i an interstitial. The levels missed their lab check, by about 15% of the gap against 12 that were measured on substrates, and ordered those no better than chance. HSE06's type of doping was right in 24 of 26 cases. No formation energy was checked against a measurement."], "members": [{"member": "-2%", "note": "HSE06's gap is 2.55 eV.", "HSE06": 0.54, "screened hybrid": 0.47, "r²SCAN+rVV10": 0.41, "rev-vdW-DF2": 0.33}, {"member": "0%", "note": "HSE06's gap is 2.36 eV. A carrier spreads over the cell, so this is a shallow, band-like level whose depth is mostly set by the cell's size, above all in the screened hybrid. In r²SCAN+rVV10 it moves by +0.19 eV from Γ to the zone's boundary.", "HSE06": 0.66, "screened hybrid": 0.64, "r²SCAN+rVV10": 0.53, "rev-vdW-DF2": 0.45}, {"member": "+2%", "note": "HSE06's gap is 1.87 eV. A carrier spreads over the cell, so this is a shallow, band-like level whose depth is mostly set by the cell's size, above all in the screened hybrid. In r²SCAN+rVV10 it moves by +0.33 eV from Γ to the zone's boundary.", "HSE06": 0.43, "screened hybrid": 0.41, "r²SCAN+rVV10": 0.29, "rev-vdW-DF2": 0.31}, {"member": "+4%", "note": "HSE06's gap is 1.38 eV. A carrier spreads over the cell, so this is a shallow, band-like level whose depth is mostly set by the cell's size, above all in the screened hybrid. In r²SCAN+rVV10 it moves by +0.33 eV from Γ to the zone's boundary.", "HSE06": 0.2, "screened hybrid": 0.18, "r²SCAN+rVV10": 0.08, "rev-vdW-DF2": 0.1}], "agreement": {"margin": 0.1, "all methods": {"on_each_member's_sign": {"agree": 3, "disagree": 0, "too_close_to_tell": 1}, "on_each_pair's_order": {"agree": 5, "disagree": 0, "too_close_to_tell": 1}}, "screened hybrid against HSE06": {"on_each_member's_sign": {"agree": 4, "disagree": 0}, "on_each_pair's_order": {"agree": 5, "disagree": 0, "too_close_to_tell": 1}, "mean_difference": -0.0325, "mean_absolute_difference_as_percent_of_the_mean_size": 7.1, "mean_absolute_difference_in_changes_between_members_as_percent_of_their_mean_size": 10.1}, "r²SCAN+rVV10 against HSE06": {"on_each_member's_sign": {"agree": 3, "disagree": 0, "too_close_to_tell": 1}, "on_each_pair's_order": {"agree": 6, "disagree": 0}, "mean_difference": -0.13, "mean_absolute_difference_as_percent_of_the_mean_size": 28.4, "mean_absolute_difference_in_changes_between_members_as_percent_of_their_mean_size": 4.0}, "rev-vdW-DF2 against HSE06": {"on_each_member's_sign": {"agree": 3, "disagree": 0, "too_close_to_tell": 1}, "on_each_pair's_order": {"agree": 5, "disagree": 0, "too_close_to_tell": 1}, "mean_difference": -0.16, "mean_absolute_difference_as_percent_of_the_mean_size": 35.0, "mean_absolute_difference_in_changes_between_members_as_percent_of_their_mean_size": 28.2}}}]}